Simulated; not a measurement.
{"formula": "Cd2ZnS3", "space_group": "Imm2", "property": "point defect", "of": {"defect": "interstitial H"}, "method": {"name": "r²SCAN supercell at one k-point, searched from several starting structures in PBEsol, corrected for its size, and set against HSE06's band edges", "program": "VASP 6.6.1, with our DFT code for the band edges and the permittivity, and pydefect 0.10.1 for the correction", "known_error": "Hydrogen's levels were 0.07 eV from measured ones on average in eight semiconductors; formation energies were 0.5 eV off for Schottky and Frenkel pairs, nearly all in halides, and a like calculation of neutral oxygen vacancies was 0.8 eV off."}, "notes": ["Charges from +1 to −1 were calculated, in a supercell of 48 atoms whose images lie 9.9 Å apart. There, at one mean-value k-point, away from Γ, VASP relaxed twelve defect structures with PBEsol, and then, with r²SCAN, the best at each charge that the defect held. A relaxation stops, often at its first step in the second functional, once it is predicted to gain under 4 meV more in the first or 8 meV in the second, and that gain is counted. One that runs out of steps may have up to 50 meV left. The size correction (after Kumagai and Oba) uses a static permittivity of 8.9 to 9.2 by axis.", "H₂ is taken as no richer than at 1000 K and 1 bar, and all else is at 0 K. Steam and hydrogen's other gaseous compounds are counted only as solids at 0 K, so in a crystal that hydrogen reduces easily the true formation energy is higher.", "Only its likeliest places were calculated, so a lower one may have been missed. Only the nearest neighbours are listed, so longer bonds may be left out.", "The remaining notes are on the crystal's structure and ground state.", "The gap in r²SCAN is typically 20 to 30% too narrow, by our tests."], "values": {"host_band_gap_eV": 2.37, "stable_charges": [1, -1], "transition_levels": [{"charges": "+1/-1", "above_valence_band_eV": 2.06, "below_conduction_band_eV": 0.31}], "formation_energy_with_fermi_level_at_valence_band_top_eV": {"+1": 0.09, "-1": 4.2}, "formation_energy_with_fermi_level_in_mid_gap_eV": 1.27, "growth_for_these_energies": {"favours_the_defect": "most", "chemical_potentials_from_elements_at_0_K_eV": {"H": -0.71}, "in_equilibrium_with": ["H₂ gas at 1000 K and 1 bar"]}}, "structure": {"cell": {"a": 4.013, "b": 12.119, "c": 5.743}, "sites": [["Cd", "4d", 0, 0.3368, 0], ["Zn", "2a", 0, 0, 0.0013], ["S", "2b", 0, 0.5, 0.7219], ["S", "4d", 0, 0.1578, 0.7689]], "relaxed_in": "r²SCAN", "starting_structure": "a calculated one from the Alexandria database"}, "ground_state": {"method": "r²SCAN", "program": "our DFT code", "energy_above_hull_meV_per_atom": 12, "magnetic_order": "none"}, "notes_on_the_results": {"notes": ["Aligned by the mean electrostatic potential, HSE06's valence-band top lies 0.40 eV below r²SCAN's, and its conduction-band bottom 0.20 eV above r²SCAN's, whose gap is 1.76 eV with the supercell's settings. Unless it is said below, a deep level stays put while those edges move, so its depth changes by that edge's shift.", "The level (+1/−1) takes more than one electron at once (negative U), and there the charge 0 lies 0.28 eV higher by a hydrogen-like estimate.", "At a charge of +1, it has 1 S at 1.32 Å, and one Zn atom has moved 0.8 Å away from it. At a charge of −1, it has 1 Zn at 1.78 Å and 2 Cd at 2.21 Å."]}, "run_times": {"this_property": ["Our DFT code, r²SCAN single point (6 atoms, 64 k-points): 4 s on 4 vCPUs (Intel Xeon 6975P-C).", "Our DFT code, HSE06 single point (6 atoms, 72 k-points): 13 s on 16 vCPUs (AMD EPYC).", "Our DFT code, r²SCAN single point with band energies (6 atoms, 135 k-points, bands at 4 k-points): 7 s on 4 vCPUs (Intel Xeon 6975P-C).", "Our DFT code, r²SCAN DFPT Γ-point phonons, permittivity and Born charges with their ground state (6 atoms, 120 k-points, 540-point k-mesh for the density and further k-points of its own for the field's response): 2.2 min on 4 vCPUs (Intel Xeon 6975P-C).", "pydefect, finite-size charge corrections, 12 runs: 1 to 2 s each on 4 vCPUs (AMD EPYC), summing to 22 s.", "Its runs, timed or not, include those on the perfect crystal, and any on an element, but not those behind its hull of competing phases."]}}